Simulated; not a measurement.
{"formula": "ZnGaSn2", "space_group": "R3m", "property": "relaxed structure and formation energy", "method": {"name": "r²SCAN", "program": "dft", "known_error": "On alloys and other crystals with few anions or none in our tests, it missed measured formation enthalpies by 0.05 eV per atom and volumes by 1.5% on average. Its competing phases and elements may have used any of our builds. Put on one zero, their energies agreed within 0.13 meV per atom in nine of ten, but about one magnetic run in fifty ended in another state."}, "notes": ["A learned potential took the relaxation's first steps, and DFT finished it. No distortion of lower symmetry was looked for, except any that an order of spins or orbitals brings, so the crystal may be unstable against one.", "The values with spin–orbit coupling rest on a further run, with no atom moved. All the others leave it out.", "The hull is built from a list of measured and predicted phases of these elements, in the same method. Most of those were relaxed by a learned potential and then loosely by DFT, which in a few left the potential's cell as it was.", "The states at the Fermi level are averaged over about 0.1 eV.", "A label such as Sn1 counts that element's sites, in the structure's order.", "The formation energy is relative to hcp Zn, α-Ga and grey Sn.", "Our list of phases has no other structure of this formula, so none was compared.", "r²SCAN puts grey tin, the reference for Sn, about 0.1 eV per atom too far below white tin, the metal (against the real difference in Mehl et al., arXiv:2010.07168). So a metal's formation energy can be about 0.1 eV too high for each Sn atom, as our fit to measured intermetallics also finds, with a wide scatter. That changes its energy above the hull only where elemental Sn is a competing phase."], "values": {"formation_energy_eV_per_atom": 0.15, "energy_above_hull_meV_per_atom": 150, "cohesive_energy_eV_per_atom": 2.56, "band_gap_eV": 0.0, "states_at_fermi_level_per_eV_per_atom": 0.3, "unenhanced_sommerfeld_coefficient_mJ_per_K2_per_mol_of_atoms": 0.7, "density_g_per_cm3": 6.59, "volume_Å3_per_atom": 23.47, "magnetic_order": "none", "formation_energy_with_spin_orbit_eV_per_atom": 0.152, "band_gap_with_spin_orbit_eV": 0.0, "states_at_fermi_level_with_spin_orbit_per_eV_per_atom": 0.3, "dimensions_of_bonding": 3, "is_polar": true, "nearest_neighbours_Å": {"Zn–Ga": 2.81, "Zn–Sn": 2.83}, "neighbours": {"Zn": "1 Ga at 2.81 Å and 6 Sn (3 at 2.83 and 3 at 2.87 Å)", "Ga": "1 Zn at 2.81 Å and 6 Sn (3 at 2.87 and 3 at 2.97 Å)", "Sn1": "3 Zn at 2.83 Å, 3 Ga at 2.87 Å and 1 Sn at 3.08 Å", "Sn2": "3 Zn at 2.87 Å, 3 Ga at 2.97 Å and 1 Sn at 3.08 Å"}, "lowest_mixture_of_other_formulas": [{"formula": "Sn", "share_of_atoms": 0.5}, {"formula": "Ga", "share_of_atoms": 0.25}, {"formula": "Zn", "share_of_atoms": 0.25}], "energy_above_that_mixture_meV_per_atom": 150}, "structure": {"cell": {"a": 4.297, "c": 17.61}, "sites": [["Zn", "3a", 0, 0, 0], ["Ga", "3a", 0, 0, 0.1593], ["Sn", "3a", 0, 0, 0.4105], ["Sn", "3a", 0, 0, 0.5852]], "relaxed_in": "r²SCAN", "before_relaxation": {"source": "a calculated one from the Alexandria database", "space_group": "R3m", "cell": {"a": 4.392, "c": 17.522}, "sites": [["Zn", "3a", 0, 0, 0], ["Ga", "3a", 0, 0, 0.1624], ["Sn", "3a", 0, 0, 0.4089], ["Sn", "3a", 0, 0, 0.5867]]}}, "notes_on_the_results": {"notes": ["No moments survive from a start with parallel spins."]}, "run_times": {"relaxation_and_ground_state": ["The learned potential PET-MAD, first guess at the structure, which DFT may not use (4 atoms): 8 s on 4 vCPUs (AMD EPYC).", "r²SCAN single point, 3 runs (4 atoms): from 8 s (108 k-points, spin-polarised) to 9 s (320 k-points, spin-polarised, light settings) on 4 vCPUs (Intel Xeon), summing to 25 s.", "r²SCAN relaxation (4 atoms, 500 k-points, 6 steps): 15 s on 4 vCPUs (Intel Xeon).", "r²SCAN relaxation (4 atoms, 2,560 k-points, 5 steps): 18 s on 16 vCPUs (Intel Xeon).", "r²SCAN single point with band energies (4 atoms, 500 k-points, bands at 264 k-points): 13 s on 4 vCPUs (Intel Xeon).", "r²SCAN single point with density of states (4 atoms, 1,568 k-points): 24 s on 4 vCPUs (Intel Xeon).", "r²SCAN+SOC single point with density of states (4 atoms, 1,568 k-points): 32 s on 16 vCPUs (Intel Xeon).", "Together these used 19 vCPU-minutes."]}}